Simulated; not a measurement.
{"formula": "Cu3N", "space_group": "Pm-3m", "property": "the gap in a hybrid made for molecules, with unscreened exchange at long range", "method": {"name": "a long-range corrected hybrid, starting from the crystal as relaxed in r²SCAN", "program": "dft", "settings": {"hybrid": "CAM-B3LYP"}, "run_in": "CAM-B3LYP", "as_run": ["The DFT code calculated the crystal as relaxed in r²SCAN, with no atom moved, in CAM-B3LYP, which has 19% exact exchange at short range and 65% at long range, with parameters fitted to molecules."], "in_general": "CAM-B3LYP (Yanai et al., 2004) and LC-ωPBE (Vydrov and Scuseria, 2006) lack a crystal's screening. Spin–orbit coupling and zero-point motion are left out. Allowing for those, in our tests CAM-B3LYP's gaps were 1 to 3 eV too wide in semiconductors and main-group oxides, and LC-ωPBE's 4 to 5, reaching 5 and 7 with partly filled d shells. CAM-B3LYP was within about 1 eV in alkali halides and alkaline-earth fluorides. The DFT code gives the levels and the moments. Our own scripts find the band edges, taking levels between the k-mesh's points from a like hybrid of shorter range."}, "notes": ["The DFT code calculated the crystal as relaxed in r²SCAN, with no atom moved, in CAM-B3LYP, which has 19% exact exchange at short range and 65% at long range, with parameters fitted to molecules."], "values": {"band_gap_by_CAM-B3LYP_in_eV": 3.4}, "structure": {"cell": {"a": 3.788}, "sites": [["Cu", "3c", 0, 0.5, 0.5], ["N", "1b", 0.5, 0.5, 0.5]], "relaxed_in": "r²SCAN", "starting_structure": "a measured one from the Crystallography Open Database"}, "notes_on_the_results": {"notes": ["Band gap (CAM-B3LYP): 3.40 eV, indirect, from R to M. The least direct gap is 4.26 eV, at a point near k = (0.5, 0.5, 0.27). r²SCAN's own gap is 0.23 eV, and its least direct gap is 0.81 eV. Here k is in the reciprocal axes of the conventional cell."]}, "run_times": {"this_calculation": ["CAM-B3LYP single point (4 atoms, 256 k-points): 6 s on 16 vCPUs (AMD EPYC).", "The DFT code, double-range-separated hybrid single point with band energies (4 atoms, 256 k-points, bands at 1 k-point): 6 s on 16 vCPUs (AMD EPYC).", "Together these used 3.2 vCPU-minutes."]}}